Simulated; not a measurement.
{"formula": "BiTiNbO6", "space_group": "P-31c", "property": "orbital make-up of the electronic states", "method": {"name": "r²SCAN, with Löwdin's projections of the states", "program": "our DFT code", "known_error": "In our tests on 61 crystals, our DFT code and VASP agreed within 0.05 eV on a centre and 1 point on a share nine times in ten, but another choice of orbitals often changes a share by 10 to 60% of itself, and typically moves a centre by 0.1 eV, or by 0.3 for an early metal's d and 0.7 for a metal's p."}, "notes": ["Our DFT code projects the states on free atoms' orbitals, made orthogonal by Löwdin's method, and our own script averages over energy, so counts and shares are approximate.", "A shell's centre is the mean energy of the middle 80% of its filled states, over all its element's atoms, and its marks are the means around their 10% and 90% points. Its count includes its share of the bonds, so a formally empty shell has one too.", "What a shell has below the lowest energy that is counted, as in the 2s bands of N, O and F, is left out, so its count can be short.", "Energies are from the valence-band top, and states are counted down to −12 eV, or −17 for Bi 6s. A shell may have gaps between its marks, so its centre is a mean and needn't be a level. Weight in a distant band can pull a mark far out, and the centre too.", "The shares of the highest filled and the lowest empty state are means over any states that are degenerate with them. Those within 0.3 eV can differ, since a flatter band nearby can outweigh that state.", "The rest of the states lies in shells that aren't named, such as most elements' outer s, or in no orbital, as between the atoms. Most metals' empty p shells aren't projected on, so their neighbours' counts and shares take in part of that weight.", "These states are calculated without spin–orbit coupling, which would split Bi 6p.", "The remaining notes are on the crystal's structure and ground state.", "With spin–orbit coupling a gap in r²SCAN is usually too narrow, so it needn't be nearer the real one than the gap without."], "values": {"filled_shells": {"Bi 6s": {"electrons_per_atom": 1.8, "centre_eV": -8.73, "lower_mark_eV": -10.3, "upper_mark_eV": -1.3}, "Bi 6p": {"electrons_per_atom": 1.1, "centre_eV": -4.86, "lower_mark_eV": -6.0, "upper_mark_eV": -2.7}, "Ti 3d": {"electrons_per_atom": 1.9, "centre_eV": -4.27, "lower_mark_eV": -5.7, "upper_mark_eV": -2.4}, "Nb 4d": {"electrons_per_atom": 2.5, "centre_eV": -4.84, "lower_mark_eV": -5.9, "upper_mark_eV": -2.8}, "O 2p": {"electrons_per_atom": 4.9, "centre_eV": -3.46, "lower_mark_eV": -5.6, "upper_mark_eV": -1.7}}, "shares_within_0.3_eV_of_the_valence_band_top_percent": {"O 2p": 78, "Bi 6s": 18, "Ti 3d": 1, "the rest": 2}, "shares_within_0.3_eV_of_the_conduction_band_bottom_percent": {"Ti 3d": 49, "Nb 4d": 24, "Bi 6p": 14, "O 2p": 10, "the rest": 3}, "shares_of_the_highest_filled_state_percent": {"O 2p": 80, "Bi 6s": 18, "the rest": 2}, "shares_of_the_lowest_empty_state_percent": {"Ti 3d": 44, "Nb 4d": 22, "Bi 6p": 21, "O 2p": 9, "the rest": 4}}, "structure": {"cell": {"a": 5.216, "c": 9.884}, "sites": [["Bi", "2b", 0, 0, 0], ["Ti", "2c", "1/3", "2/3", 0.25], ["Nb", "2d", "2/3", "1/3", 0.25], ["O", "12i", 0.0036, 0.3707, 0.1412]], "relaxed_in": "r²SCAN", "starting_structure": "a calculated one from the Alexandria database"}, "ground_state": {"method": "r²SCAN", "program": "our DFT code", "energy_above_hull_meV_per_atom": 21, "magnetic_order": "none"}, "notes_on_the_results": {"notes": ["The remaining notes are on the crystal's structure and ground state.", "Another structure of this formula, one from the Materials Project in space group P1, lies 11 meV per atom below the crystal.", "Without spin–orbit coupling, a wide gap in r²SCAN of an oxide of Bi is typically within about 10% of the measured edge of absorption."]}, "run_times": {"this_property": ["Our DFT code, r²SCAN single point with density of states (18 atoms, 108 k-points, 864-point k-mesh for the density of states): 33 s on 16 vCPUs (Intel Xeon)."]}}